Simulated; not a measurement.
{"title": "Selective deposition: binding and first reactions of HfCp(OMe)₃ [(cyclopentadienyl)trimethoxohafnium] on amorphous Al₂O₃ with 7.2 OH per nm²", "notation": "A star marks what is bound to the surface. Cp is cyclopentadienyl and OMe is methoxo.", "series": [{"series": "Selective deposition: HfCp(OMe)₃ [(cyclopentadienyl)trimethoxohafnium] on each surface", "what_changes": "the surface"}, {"series": "Selective deposition: each precursor on amorphous Al₂O₃ with 7.2 OH per nm²", "what_changes": "the precursor"}], "method": {"slab": "The slab was cut from a glass that the learned potential PET-MAD-S 1.6 quenched from the melt, and that r²SCAN+rVV10 relaxed to zero stress. Its lower part is held, and carries three split water molecules. That potential placed the water, and annealed the slab, and r²SCAN+rVV10 then chose among several forms. For this record DFT relaxed all but the 52 held atoms of the slab's 111 (Al₃₆H₁₄O₆₁), in a periodic cell of 10.36 by 10.70 Å at 90° (1.11 nm²) that is 32.5 Å high.", "dft": "Plane-wave PAW DFT, with a cutoff of 540 eV (around which the plane waves fade out), the Γ point alone, Gaussian smearing of 0.01 eV and a dipole correction. Each gas is one molecule in a box, at the same cutoff. Structures were converged on r²SCAN+rVV10's own forces, to 0.03 eV/Å unless a doubt says otherwise, by our optimiser, in which a learned potential only chooses the next point. Each energy is then a single point with a search for lower electronic states, magnetic ones included. The values in HSE06-D3(BJ), optB88-vdW, rev-vdW-DF2 and ωB97M-V are such single points on r²SCAN+rVV10's structures, and not those methods' own minima or saddles.", "search_for_poses": "Poses of the whole molecule were proposed by the learned potential PET-MAD-S 1.6.0 and another learned potential, from 240 starts and by brief heating. DFT relaxed 6 of the lowest. The bound state is the lowest that stayed whole, of those and of the reactions' own starts, and a lower one may exist.", "search_for_reactions": "The sorts of reaction were chosen by rule, from the molecule's groups and the face's sites. Each was searched with the potential PET-MAD (PET-MAD-S 1.6, learned from r²SCAN without spin), with D3(BJ) added, from many docked starts at a few sites of each kind and from the lowest poses, by climbing from half-made bonds and by driving them. A second search with a learned potential proposed further paths. DFT followed the likeliest paths of the likeliest sorts, going by their tops and by how firmly their products are held. A product is its own path's, and a lower one may lie at another site. A saddle has a negative curvature in DFT, and was followed down on both sides. No barrier was searched for between the gas, the bound state and a path's own start, unless its outcome or doubts say so. A lower path, or another reaction altogether, may exist.", "warnings": "The optimiser's points go through the program's interface for dynamics, which can warn of a trajectory's energy whenever the search jumps to an unrelated structure. A real change of electronic state at a given structure shows against its single point, and is then listed as a doubt.", "states": "All of these are r²SCAN+rVV10's, unless a key names another method. An atom's number is its place in the cell, and a bonded neighbour is any atom within about 1.3 times the sum of the covalent radii, which at a saddle can be a mere contact. Energies count from the surface before the step, with any arriving gas far away. An imaginary wavenumber is from DFT's curvature along a direction that the optimiser's model gave, so its size is a lower limit. A slab's gap and edges are those of the whole thin slab at its k-points, surface states and underside included, so they aren't the material's own. Where a molecule has no bound empty level, its LUMO is a state of its box. The dipole is the whole cell's, and is positive where its positive end is on top. Lists of vibrations hold the other atoms still, and so can give a smaller imaginary one. Positions are those of the molecule and the atoms that hold it, with the vacuum along +z."}, "known_errors": ["This method's transition states missed our check against measurements: r²SCAN+rVV10 put 18 of 19, mostly of small molecules on silicon and metals, lower against the gas than experiments do, and was off by 0.38 eV on average (76% of their mean size, or 3.7 decades in a rate at 250 °C), and rev-vdW-DF2 by 0.30 eV (59%). A second check judged r²SCAN+rVV10's mean errors by pass marks that we fixed beforehand. Its measurements are mostly of small molecules, and its desorptions mostly of weakly bound ones, near 200 K. The 55 free-energy barriers to desorption from metals were 22% off, mostly too high, which passes, but is no better than guessing one value for all (rev-vdW-DF2 was 30% off, mostly too low, and misses). Without Au and Ag r²SCAN+rVV10's error is 32%, which would miss. The 31 on bare oxides and graphite were 18% off, which passes (rev-vdW-DF2 was 29% off, and misses). The 20 prefactors of desorption were 1.5 decades off, mostly too high, which only just passes, but is no better than guessing one value for all. The 16 free-energy barriers to a first reaction on metals were 26% off, mostly too low, which misses (rev-vdW-DF2 was 26% off, mostly too low, and misses). The 14 free-energy barriers to a layer's decomposition on metals were 51% off, mostly too high, which misses, and is no better than guessing one value for all (rev-vdW-DF2 was 50% off, and misses). The worst was four times too high, in a perfect layer that left its fragments no free site, and 3 more layers gave no value. The 10 chances that a precursor reacts at a collision were 4.2 decades off, too high in 8, which misses, and is no better than guessing one value for all (rev-vdW-DF2 was 4.0 decades off, too high in 8, and misses). About half of those references are our estimates from the dose that saturates a face, whereas the calculation is for its best site. The 12 chances that H₂ or CH₄ reacts at a collision with a metal were 1.6 decades off, too high in 12, which passes (rev-vdW-DF2 was 1.0 decades off, too high in 10, and passes). The 43 full layers' densities were 27% off, which misses. On metals the outcome was right for 42 of 43 molecules that react on heating, and 18 of 27 that leave whole, which misses. Another 5 of its slowest cases hadn't ended. No rate was checked for a precursor of Mo, Ru or Hf, on a native oxide, or for any precursor on a layer.", "In r²SCAN+rVV10, 39 bound states moved by 0.02 eV on average (1% of the binding), and by 0.2 eV at most. The tops of 34 fastest reactions moved by 0.11 eV (11% of the barrier): four were lower by 0.1 to 0.5 eV, and three were higher, the worst by 0.8 and 1.2 eV. Once a slower reaction's top fell by 0.5 eV, which made it the fastest. Both searches share their potentials and their rules for sites, so they can miss the same path.", "Outside the rates, energies are electronic ones, extrapolated to no smearing, with no zero-point, thermal or entropy terms and no spin–orbit coupling. They hold for this slab and coverage, and the slab's size wasn't varied for this case.", "The face is one ideal slab, without steps, defects or impurities other than any that its description names, and it carries one such molecule in each cell.", "These are calculated steps on ideal slabs, and no forecast of whether or where a film grows, even where the methods agree. A rule that we built on such steps called 22 of 50 published cases of selective deposition rightly (44%), where always saying “no selectivity” gets 25.", "The Al₂O₃ slab isn't in its lowest form. The values here count from the slab as it was prepared, unless they say otherwise."], "doubts": ["This is one patch of 1.1 nm² of one glass, whose sites differ from each other and from other patches'."], "binding": {"value": {"quantity": "adsorption energy, which is negative where it binds. With its sign turned it's the barrier to desorption, if none lies in the way of adsorption", "eV": {"r²SCAN+rVV10": -2.03, "HSE06-D3(BJ)": -1.97, "optB88-vdW": -1.97, "rev-vdW-DF2": -1.63, "ωB97M-V": -2.1}, "agreement": "The slab's 5 methods with dispersion agree on the sign, and span 0.47 eV, or 23% of r²SCAN+rVV10's value."}, "relaxed_poses_above_the_lowest_in_r²SCAN+rVV10_eV": "0.00, 0.01, 0.02, 0.03, 0.18, 0.22. These are the relaxations' own energies, before any search for a lower magnetic state.", "held_by": "1 bond between its Hf and the face's O, 1 bond between its O and the face's Al and 3 hydrogen bonds between its O and the face's H", "shortest_distances_Å": {"its Hf to the face's O": 2.1, "its O to the face's Al": 1.89, "its O to the face's H": 1.66}, "its_most_stretched_bond": "Hf–O, by 11%", "states": {"the surface alone": {"bonded_neighbours_Å": {"Al84": "O103 1.74, O77 1.76, O87 1.79, O100 1.83", "O103": "H104 0.96, Al84 1.74"}, "bader_charges_e": {"Al84": 2.58, "O103": -1.43}, "gap_eV": {"r²SCAN+rVV10": 4.59, "HSE06-D3(BJ)": 5.68}, "band_edges_from_the_vacuum_eV": {"r²SCAN+rVV10": {"highest_filled": -6.72, "lowest_empty": -2.14}, "HSE06-D3(BJ)": {"highest_filled": -7.6, "lowest_empty": -1.92}}, "dipole_e_Å": -0.24}, "the free molecule": {"bonded_neighbours_Å": {"Hf112": "O134 1.92, O129 1.92, O124 1.93, C116 2.51, C115 2.52, C117 2.52, C114 2.52, C113 2.52", "O129": "C128 1.39, Hf112 1.92"}, "bader_charges_e": {"Hf112": 2.53, "O129": -1.26}, "homo_lumo_gap_eV": {"r²SCAN+rVV10": 5.6, "HSE06-D3(BJ)": 6.09}}, "the bound molecule": {"bonded_neighbours_Å": {"Al84": "O77 1.84, O103 1.84, O87 1.85, O100 1.86, O129 1.89", "O103": "H104 0.96, Al84 1.84, Hf112 2.10", "Hf112": "O124 1.94, O134 2.05, O103 2.10, O129 2.14, C115 2.50, C114 2.52, C116 2.52, C113 2.53, C117 2.54", "O129": "C128 1.42, Al84 1.89, Hf112 2.14"}, "bader_charges_e": {"Al84": 2.6, "O103": -1.39, "Hf112": 2.59, "O129": -1.35, "sum over the atoms from the gas": -0.06}, "gap_eV": {"r²SCAN+rVV10": 4.06, "HSE06-D3(BJ)": 4.83}, "dipole_e_Å": -0.07}}, "vibrations": {"method": "r²SCAN+rVV10, harmonic, with imaginary wavenumbers written as negative", "moving_atoms": "C8H17HfO4", "zero_point_energy_less_the_reactants_eV": 0.13, "wavenumbers_per_cm": [3789, 3709, 3234, 3220, 3210, 3205, 3169, 3101, 3052, 3022, 3021, 3015, 2993, 2991, 2975, 2944, 2937, 1506, 1499, 1493, 1491, 1480, 1479, 1473, 1472, 1465, 1465, 1459, 1391, 1387, 1293, 1267, 1198, 1186, 1181, 1177, 1174, 1160, 1158, 1147, 1099, 1091, 1081, 1073, 1040, 1033, 1023, 955, 905, 881, 866, 859, 845, 816, 807, 805, 636, 629, 556, 542, 493, 474, 461, 437, 390, 338, 298, 273, 270, 262, 256, 238, 211, 195, 184, 168, 156, 146, 136, 121, 114, 111, 100, 79, 77, 65, 57, 42, 41, 36]}, "positions_Å": "O77 9.28 0.98 14.88; Al84 8.17 -0.10 15.88; O87 6.79 -0.68 14.80; O100 7.73 1.56 16.58; O103 9.65 -0.96 16.55; H104 10.49 -0.93 16.08; Hf112 9.16 -2.03 18.30; C113 8.63 -0.23 19.99; C114 8.72 -1.44 20.71; C115 10.06 -1.89 20.63; C116 10.80 -0.94 19.88; C117 9.92 0.09 19.48; H118 7.73 0.35 19.85; H119 7.91 -1.96 21.19; H120 10.45 -2.81 21.06; H121 11.84 -1.01 19.61; H122 10.16 0.94 18.85; C123 7.14 -4.56 18.36; O124 8.09 -3.60 18.70; H125 6.49 -4.21 17.55; H126 6.51 -4.79 19.22; H127 7.63 -5.50 18.05; C128 6.13 -1.22 17.69; O129 7.49 -1.11 17.34; H130 5.64 -0.24 17.66; H131 5.60 -1.88 17.01; H132 6.03 -1.62 18.71; C133 11.41 -4.21 18.41; O134 10.83 -3.10 17.76; H135 12.12 -4.71 17.74; H136 10.64 -4.94 18.70; H137 11.95 -3.91 19.31"}, "reactions": [{"sort": "exchange of its OMe with the face's O–H", "equation": "O–H* + HfCp(OMe)₃ → O–Hf(C₅H₅)(OMe)₂* + MeOH", "outcome": "DFT's search first gave a path at whose start a proton had already moved. DFT drove that back, to a minimum at about -1.94 eV in r²SCAN+rVV10, and the saddle on that way is the one given. The rest of the path has a saddle 0.17 eV lower in r²SCAN+rVV10, and any doubts or notes on a saddle are that part's. The other proposed paths weren't followed again.", "doubts": ["Some of these results are doubtful; see the notes after them."], "values": [{"quantity": "barrier, from the bound molecule to the highest saddle", "eV": {"r²SCAN+rVV10": 0.25, "HSE06-D3(BJ)": 0.27, "optB88-vdW": 0.19, "rev-vdW-DF2": 0.17, "ωB97M-V": 0.32}, "agreement": "The slab's 5 methods with dispersion span 0.15 eV, or 60% of r²SCAN+rVV10's value."}, {"quantity": "energy of the highest saddle, from the reactants apart", "eV": {"r²SCAN+rVV10": -1.78, "HSE06-D3(BJ)": -1.7, "optB88-vdW": -1.78, "rev-vdW-DF2": -1.47, "ωB97M-V": -1.79}, "agreement": "The slab's 5 methods with dispersion agree on the sign, and span 0.32 eV, or 18% of r²SCAN+rVV10's value."}, {"quantity": "reaction energy with all the products on the surface, from the reactants apart", "eV": {"r²SCAN+rVV10": -1.97, "HSE06-D3(BJ)": -1.95, "optB88-vdW": -1.97, "rev-vdW-DF2": -1.64, "ωB97M-V": -2.03}, "agreement": "The slab's 5 methods with dispersion agree on the sign, and span 0.39 eV, or 20% of r²SCAN+rVV10's value."}, {"quantity": "reaction energy with the by-product in the gas, from the reactants apart", "eV": {"r²SCAN+rVV10": -1.54, "HSE06-D3(BJ)": -1.64, "optB88-vdW": -1.49, "rev-vdW-DF2": -1.23, "ωB97M-V": -1.72}, "agreement": "The slab's 5 methods with dispersion agree on the sign, and span 0.49 eV, or 32% of r²SCAN+rVV10's value."}, {"quantity": "desorption energy of the by-product, which includes the surface's relaxation afterwards, with no barrier searched for", "eV": {"r²SCAN+rVV10": 0.43, "HSE06-D3(BJ)": 0.3, "optB88-vdW": 0.48, "rev-vdW-DF2": 0.41, "ωB97M-V": 0.31}, "agreement": "The slab's 5 methods with dispersion agree on the sign, and span 0.18 eV, or 42% of r²SCAN+rVV10's value."}], "states": [{"state": "the saddle", "lengths_Å": {"H102–O103": 1.23, "O71–Hf112": 2.19, "O71–H102": 1.23}, "imaginary_wavenumber_per_cm": 665, "bonded_neighbours_Å": {"O71": "H102 1.23, Al88 1.85, Al89 1.96, Hf112 2.19", "H102": "O71 1.23, O103 1.23", "O103": "H104 0.97, H102 1.23, Al84 1.81", "Hf112": "O134 1.92, O129 2.03, O71 2.19, O124 2.20, C113 2.51, C117 2.52, C114 2.53, C116 2.56, C115 2.58"}, "bader_charges_e": {"O71": -1.52, "H102": 0.63, "O103": -1.38, "Hf112": 2.55}, "gap_eV": {"r²SCAN+rVV10": 4.47, "HSE06-D3(BJ)": 5.26}, "dipole_e_Å": 0.07}, {"state": "the path's end", "is": "a minimum", "energy_eV": -1.97, "lengths_Å": {"H104–O129": 1.07, "Hf112–O71": 2.02, "O103–H104": 1.37, "H102–O103": 0.97, "Hf112–O129": 2.22, "O71–H102": 2.69}, "bonded_neighbours_Å": {"O71": "Al88 1.82, Al89 1.88, Hf112 2.02", "H102": "O103 0.97", "O103": "H102 0.97, Al84 1.77", "H104": "O129 1.07", "Hf112": "O134 1.92, O71 2.02, O124 2.16, O129 2.22, C113 2.52, C117 2.53, C114 2.56, C116 2.57, C115 2.61", "O129": "H104 1.07, C128 1.44, Hf112 2.22"}, "bader_charges_e": {"O71": -1.53, "H102": 0.59, "O103": -1.38, "H104": 0.65, "Hf112": 2.55, "O129": -1.23}, "gap_eV": {"r²SCAN+rVV10": 4.62, "HSE06-D3(BJ)": 5.56}, "dipole_e_Å": 0.24, "other_bonds_since_the_reactants": "Al89–O124 formed"}, {"state": "the surface after the step", "is": "a minimum", "lengths_Å": {"Hf112–O71": 2.03, "H102–O103": 0.97, "O71–H102": 3.57}, "bonded_neighbours_Å": {"O71": "Al88 1.78, Al89 1.88, Hf112 2.03", "H102": "O103 0.97", "O103": "H102 0.97, Al84 1.82, Hf112 2.19", "Hf112": "O134 1.91, O71 2.03, O124 2.14, O103 2.19, C113 2.53, C117 2.53, C114 2.55, C116 2.59, C115 2.61"}, "bader_charges_e": {"O71": -1.56, "H102": 0.6, "O103": -1.39, "Hf112": 2.57}, "gap_eV": {"r²SCAN+rVV10": 4.4, "HSE06-D3(BJ)": 5.16}, "band_edges_from_the_vacuum_eV": {"r²SCAN+rVV10": {"highest_filled": -5.97, "lowest_empty": -1.57}, "HSE06-D3(BJ)": {"highest_filled": -6.49, "lowest_empty": -1.33}}, "dipole_e_Å": 0.12, "other_bonds_since_the_reactants": "O70–Al84, Al89–O124 and O103–Hf112 formed, and O70–Al88 parted"}], "vibrations_at_its_top": {"method": "r²SCAN+rVV10, harmonic, with imaginary wavenumbers written as negative", "moving_atoms": "C8H18HfO5", "zero_point_energy_less_the_reactants_eV": 0.05, "wavenumbers_per_cm": [3706, 3638, 3246, 3237, 3223, 3216, 3205, 3170, 3095, 3076, 3067, 3067, 3046, 3024, 2986, 2981, 2961, 1650, 1516, 1496, 1493, 1491, 1488, 1485, 1479, 1472, 1471, 1469, 1466, 1397, 1396, 1367, 1288, 1204, 1187, 1182, 1180, 1179, 1178, 1164, 1155, 1117, 1092, 1087, 1074, 1053, 1050, 1028, 928, 907, 865, 864, 863, 833, 830, 820, 811, 806, 686, 629, 628, 604, 589, 581, 530, 516, 497, 446, 400, 352, 315, 301, 297, 281, 270, 258, 250, 245, 235, 221, 214, 203, 185, 153, 144, 117, 112, 108, 95, 90, 89, 70, 57, 48, 23, -580]}, "positions_Å": {"the saddle": "O71 8.95 6.96 15.95; Al84 8.07 10.50 15.29; Al88 10.05 6.97 14.47; Al89 7.62 5.62 15.41; H102 8.60 8.11 16.18; O103 8.37 9.26 16.58; H104 9.15 9.38 17.14; Hf112 9.28 6.49 18.07; C113 7.69 6.73 20.00; C114 8.35 5.49 20.20; C115 9.70 5.77 20.51; C116 9.89 7.16 20.46; C117 8.64 7.76 20.15; H118 6.65 6.87 19.75; H119 7.91 4.51 20.16; H120 10.47 5.03 20.69; H121 10.82 7.68 20.62; H122 8.45 8.82 20.04; C123 6.61 4.58 17.85; O124 7.43 5.60 17.27; H125 6.15 4.94 18.77; H126 7.21 3.69 18.08; H127 5.82 4.30 17.15; C128 11.12 9.16 18.46; O129 10.47 8.10 17.79; H130 11.34 9.97 17.76; H131 10.50 9.57 19.26; H132 12.08 8.83 18.88; C133 12.04 5.04 17.87; O134 10.64 5.17 17.79; H135 12.38 4.23 17.22; H136 12.35 4.82 18.90; H137 12.52 5.98 17.55", "the surface after the step": "O71 8.88 6.94 15.85; Al84 8.15 10.49 15.24; Al88 10.03 6.97 14.50; Al89 7.64 5.61 15.36; H102 8.98 10.17 17.36; O103 8.70 9.53 16.69; Hf112 8.14 7.63 17.61; C113 5.91 7.59 18.80; C114 6.88 7.44 19.82; C115 7.57 8.67 19.94; C116 7.05 9.56 18.97; C117 6.03 8.88 18.25; H118 5.21 6.84 18.46; H119 7.05 6.57 20.43; H120 8.37 8.89 20.62; H121 7.38 10.57 18.81; H122 5.42 9.27 17.45; C123 6.74 4.64 17.92; O124 7.26 5.73 17.19; H125 6.42 4.95 18.92; H126 7.51 3.86 18.03; H127 5.88 4.22 17.39; C133 10.54 7.22 19.70; O134 9.79 7.30 18.53; H135 11.29 6.43 19.61; H136 9.91 7.00 20.57; H137 11.07 8.17 19.88"}, "notes_on_the_results": {"doubts": ["Its top is that of an earlier step, on the one way that DFT traced back from its path's start, and another way might be lower."]}}, {"sort": "scission of its Hf–OMe bond", "equation": "HfCp(OMe)₃ → Hf(C₅H₅)(OMe)₂* + OMe*", "reacting_bonds": {"where_the_path's_search_began": "with the molecule's Hf brought to an O atom bonded to three Al, and its O to an Al atom bonded to five O, across the bond between those", "bonds_to_form": ["Hf112–O90", "O134–Al89"], "bonds_to_break": ["Hf112–O134"], "bonds_free_to_break_or_stay": ["O90–Al89"]}, "outcome": "One saddle was found on the path.", "doubts": ["Some of these results are doubtful; see the notes after them."], "values": [{"quantity": "barrier, from the bound molecule to the highest saddle", "eV": {"r²SCAN+rVV10": 0.52, "HSE06-D3(BJ)": 0.59, "optB88-vdW": 0.6, "rev-vdW-DF2": 0.63, "ωB97M-V": 0.36}, "agreement": "The slab's 5 methods with dispersion span 0.27 eV, or 52% of r²SCAN+rVV10's value."}, {"quantity": "energy of the highest saddle, from the reactants apart", "eV": {"r²SCAN+rVV10": -1.5, "HSE06-D3(BJ)": -1.38, "optB88-vdW": -1.37, "rev-vdW-DF2": -1.0, "ωB97M-V": -1.75}, "agreement": "The slab's 5 methods with dispersion agree on the sign, and span 0.75 eV, or 50% of r²SCAN+rVV10's value."}, {"quantity": "reaction energy with all the products on the surface, from the reactants apart", "eV": {"r²SCAN+rVV10": -1.76, "HSE06-D3(BJ)": -1.64, "optB88-vdW": -1.63, "rev-vdW-DF2": -1.27, "ωB97M-V": -1.99}, "agreement": "The slab's 5 methods with dispersion agree on the sign, and span 0.72 eV, or 41% of r²SCAN+rVV10's value."}], "states": [{"state": "the saddle", "is": "a saddle", "energy_eV": -1.5, "lengths_Å": {"Hf112–O90": 2.35, "O134–Al89": 1.79, "Hf112–O134": 2.86, "O90–Al89": 2.05}, "angles_deg": {"O134–Hf112–O90": 60, "Al89–O90–Hf112": 90, "Hf112–O134–Al89": 81, "O90–Al89–O134": 86}, "imaginary_wavenumber_per_cm": 36, "bonded_neighbours_Å": {"Al89": "O134 1.79, O81 1.83, O78 1.93, O71 1.96, O90 2.05, O56 2.15", "O90": "Al75 1.87, Al54 1.90, Al89 2.05, Hf112 2.35", "Hf112": "O124 2.04, O129 2.11, O71 2.18, O90 2.35, O61 2.38, C116 2.55, C115 2.55, C114 2.58, C117 2.58, C113 2.63", "O134": "C133 1.40, Al89 1.79"}, "bader_charges_e": {"Al89": 2.6, "O90": -1.65, "Hf112": 2.58, "O134": -1.38, "sum over the atoms from the gas": -0.25}, "gap_eV": {"r²SCAN+rVV10": 4.41, "HSE06-D3(BJ)": 5.11}, "dipole_e_Å": 0.45, "other_bonds_since_the_reactants": "Al54–O67, O61–Hf112, Al63–O106, O71–Hf112, Al75–O129 and Al80–O124 formed, and Al75–O79 parted"}, {"state": "the path's end", "is": "a minimum", "energy_eV": -1.76, "lengths_Å": {"Hf112–O90": 2.38, "O134–Al89": 1.76, "Hf112–O134": 3.43, "O90–Al89": 1.93}, "bonded_neighbours_Å": {"Al89": "O134 1.76, O81 1.84, O90 1.93, O78 1.95, O71 1.95", "O90": "Al89 1.93, Al54 1.93, Al75 1.99, Hf112 2.38", "Hf112": "O124 2.02, O129 2.10, O71 2.21, O61 2.21, O90 2.38, C115 2.54, C114 2.55, C116 2.57, C117 2.62, C113 2.63", "O134": "C133 1.39, Al89 1.76"}, "bader_charges_e": {"Al89": 2.6, "O90": -1.64, "Hf112": 2.58, "O134": -1.38, "sum over the atoms from the gas": -0.27}, "gap_eV": {"r²SCAN+rVV10": 4.31, "HSE06-D3(BJ)": 5.23}, "dipole_e_Å": 0.36, "other_bonds_since_the_reactants": "Al54–O67, O61–Hf112, Al63–O106, O71–Hf112, Al75–O129 and Al80–O124 formed, and Al54–O61 and O56–Al89 parted"}], "notes_on_the_results": {"doubts": ["Another proposed path, which might be lower, came to nothing in DFT. It reacted in another way first.", "In the saddle the molecule comes within 2.6 Å of its periodic image, so the values are those of a crowded layer."]}}, {"sort": "exchange of its C₅H₅ with the face's O–H", "equation": "O–H* + HfCp(OMe)₃ → O–Hf(OMe)₃* + CpH", "reacting_bonds": {"where_the_path's_search_began": "at an O atom bonded to three Al, with the proton of a neighbour, an OH bonded to two Al", "bonds_to_form": ["H102–C115", "Hf112–O90"], "bonds_to_break": ["O71–H102"], "bonds_free_to_break_or_stay": ["Hf112–C113", "Hf112–C114", "Hf112–C115", "Hf112–C116", "Hf112–C117"]}, "outcome": "One saddle was found on the path. Another proposed path has a saddle 0.61 eV lower in r²SCAN+rVV10, but was passed over, as its product was poorer or its other stages higher or not found.", "doubts": ["Some of these results are doubtful; see the notes after them."], "values": [{"quantity": "barrier, from the bound molecule to the highest saddle", "eV": {"r²SCAN+rVV10": 1.05, "HSE06-D3(BJ)": 1.02, "optB88-vdW": 1.02, "rev-vdW-DF2": 1.04, "ωB97M-V": 1.26}, "agreement": "The slab's 5 methods with dispersion span 0.24 eV, or 23% of r²SCAN+rVV10's value."}, {"quantity": "energy of the highest saddle, from the reactants apart", "eV": {"r²SCAN+rVV10": -0.98, "HSE06-D3(BJ)": -0.94, "optB88-vdW": -0.95, "rev-vdW-DF2": -0.59, "ωB97M-V": -0.85}, "agreement": "The slab's 5 methods with dispersion agree on the sign, and span 0.39 eV, or 40% of r²SCAN+rVV10's value."}, {"quantity": "reaction energy with all the products on the surface, from the reactants apart", "eV": {"r²SCAN+rVV10": -2.79, "HSE06-D3(BJ)": -2.94, "optB88-vdW": -2.87, "rev-vdW-DF2": -2.46, "ωB97M-V": -2.96}, "agreement": "The slab's 5 methods with dispersion agree on the sign, and span 0.50 eV, or 18% of r²SCAN+rVV10's value."}, {"quantity": "reaction energy with the by-product in the gas, from the reactants apart", "eV": {"r²SCAN+rVV10": -2.13, "HSE06-D3(BJ)": -2.19, "optB88-vdW": -2.11, "rev-vdW-DF2": -1.84, "ωB97M-V": -2.3}, "agreement": "The slab's 5 methods with dispersion agree on the sign, and span 0.46 eV, or 22% of r²SCAN+rVV10's value."}, {"quantity": "desorption energy of the by-product, which includes the surface's relaxation afterwards, with no barrier searched for", "eV": {"r²SCAN+rVV10": 0.66, "HSE06-D3(BJ)": 0.75, "optB88-vdW": 0.76, "rev-vdW-DF2": 0.62, "ωB97M-V": 0.66}, "agreement": "The slab's 5 methods with dispersion agree on the sign, and span 0.14 eV, or 21% of r²SCAN+rVV10's value."}], "notes": ["Where two minima follow each other on the path, the saddle between them wasn't located. They can differ in conformation or in bonding."], "states": [{"state": "the saddle", "is": "a saddle", "energy_eV": -0.98, "lengths_Å": {"H102–C115": 1.33, "Hf112–O90": 2.24, "O71–H102": 1.3, "Hf112–C113": 3.94, "Hf112–C114": 3.9, "Hf112–C115": 3.11, "Hf112–C116": 2.65, "Hf112–C117": 3.26}, "angles_deg": {"O71–H102–C115": 168, "Hf112–C115–H102": 53, "C113–Hf112–O90": 141, "C114–Hf112–O90": 124, "C115–Hf112–O90": 119, "C116–Hf112–O90": 144, "C117–Hf112–O90": 160}, "imaginary_wavenumber_per_cm": 889, "bonded_neighbours_Å": {"O71": "Al88 1.82, Al89 1.88, Hf112 2.32", "O90": "Al75 1.81, Al89 1.88, Al54 1.92, Hf112 2.24", "H102": "C115 1.33", "Hf112": "O124 1.94, O129 1.97, O134 2.21, O106 2.22, O90 2.24, O71 2.32, C116 2.65", "C113": "H118 1.08, C114 1.38, C117 1.42", "C114": "H119 1.09, C113 1.38, C115 1.44", "C115": "H120 1.09, H102 1.33, C114 1.44, C116 1.45", "C116": "H121 1.08, C117 1.39, C115 1.45, Hf112 2.65", "C117": "H122 1.08, C116 1.39, C113 1.42"}, "bader_charges_e": {"O71": -1.52, "O90": -1.65, "H102": 0.41, "Hf112": 2.68, "C113": -0.05, "C114": -0.1, "C115": -0.23, "C116": -0.21, "C117": -0.05}, "gap_eV": {"r²SCAN+rVV10": 3.42, "HSE06-D3(BJ)": 4.11}, "dipole_e_Å": -0.19, "other_bonds_since_the_reactants": "O69–H108, Al89–O134 and O106–Hf112 formed, and O79–H108 parted"}, {"state": "the path's end", "is": "a minimum", "energy_eV": -2.79, "lengths_Å": {"H102–C115": 1.1, "Hf112–O90": 2.23, "O71–H102": 5.46, "Hf112–C113": 4.9, "Hf112–C114": 5.53, "Hf112–C115": 5.5, "Hf112–C116": 4.74, "Hf112–C117": 4.36}, "bonded_neighbours_Å": {"O71": "Al88 1.81, Al89 1.88, Hf112 2.03", "O90": "Al75 1.83, Al54 1.88, Al89 1.91, Hf112 2.23", "H102": "C115 1.10", "Hf112": "O129 1.92, O71 2.03, O124 2.10, O106 2.14, O90 2.23, O61 2.40, O134 2.52", "C113": "H118 1.08, C114 1.35, C117 1.46", "C114": "H119 1.08, C113 1.35, C115 1.49", "C115": "H102 1.10, H120 1.10, C114 1.49, C116 1.49", "C116": "H121 1.08, C117 1.35, C115 1.49", "C117": "H122 1.08, C116 1.35, C113 1.46"}, "bader_charges_e": {"O71": -1.54, "O90": -1.65, "H102": 0.04, "Hf112": 2.69, "C113": -0.06, "C114": -0.07, "C115": -0.02, "C116": -0.08, "C117": -0.07}, "gap_eV": {"r²SCAN+rVV10": 3.84, "HSE06-D3(BJ)": 4.53}, "dipole_e_Å": -0.06, "other_bonds_since_the_reactants": "O61–Hf112, O69–H108, O71–Hf112, Al80–O124, Al89–O134 and O106–Hf112 formed, and O56–Al89, O79–H108 and Hf112–O134 parted"}, {"state": "the surface after the step", "is": "a minimum", "lengths_Å": {"Hf112–O90": 2.22}, "bonded_neighbours_Å": {"O71": "Al88 1.81, Al89 1.88, Hf112 2.02", "O90": "Al75 1.83, Al54 1.89, Al89 1.92, Hf112 2.22", "Hf112": "O129 1.92, O71 2.02, O124 2.09, O106 2.18, O90 2.22, O61 2.40, O134 2.53"}, "bader_charges_e": {"O71": -1.54, "O90": -1.65, "Hf112": 2.69}, "gap_eV": {"r²SCAN+rVV10": 4.4, "HSE06-D3(BJ)": 5.47}, "band_edges_from_the_vacuum_eV": {"r²SCAN+rVV10": {"highest_filled": -6.25, "lowest_empty": -1.85}, "HSE06-D3(BJ)": {"highest_filled": -7.1, "lowest_empty": -1.64}}, "dipole_e_Å": -0.08, "other_bonds_since_the_reactants": "O61–Hf112, O69–H108, O71–Hf112, Al80–O124, Al89–O134 and O106–Hf112 formed, and O56–Al89, O79–H108 and Hf112–O134 parted"}], "notes_on_the_results": {"doubts": ["Intermediate 1 lies 0.44 eV above the path's start. No path up to it was converged, so a higher saddle may lie there.", "By the path's start, O79–H108 parted too. The energies include that.", "By the path's end, O61–Hf112, O71–Hf112, Al89–O134 and O106–Hf112 formed, and Hf112–O134 parted too. The energies include that.", "Another proposed path, which might be lower, came to nothing in DFT. It reacted in another way first.", "In the saddle the molecule comes within 2.7 Å of its periodic image, so the values are those of a crowded layer."]}}], "rates": {"about": "Rates are by transition-state theory, from each named method's energies on r²SCAN+rVV10's structures, with a value for each temperature. The spread is the range of the methods' logarithms. rev-vdW-DF2 and optB88-vdW are close kin, so their agreement shows little. Gases are ideal, with their translation, rigid rotation, symmetry number and spin. Calculated vibrations are r²SCAN+rVV10's harmonic ones, of the whole molecule and of the surface's light atoms that it engages. A small imaginary one counts as real, and any under 50 cm⁻¹ is raised to that. Estimated vibrations come from a rule of ours, which turns a gas's rigid motions into soft vibrations and is fitted to calculated ones, so their prefactors are only typical ones. On 919 calculated states, most of them outside that fit, it misses the free energy's thermal part by 12% on average (about 13-fold in a rate at 280 °C), and by far more with bulky ligands, so it's shifted to match a like calculated state where there is one. Every site is taken to cover 0.2 nm², to match the calculated one, to ignore its neighbours and to trap each molecule that strikes it while it's empty. Desorption follows from that by detailed balance. “At once” marks a constant over kT/h, about 10¹³ s⁻¹, where this theory fails and no spread is given. A reaction's rate is how fast an unreacted site is converted for good, if that were its only reaction. A product can fall back until its by-product leaves, or until a further step uses it up, which is assumed to take a second. Only the time that a site spends unreacted is counted, so a rate can exceed that step's. The rate includes the wait for a molecule, so it can't exceed the collisions, and methods that all reach that limit may still differ on the barrier. Tunnelling, other conformers and a weakly bound molecule's free gliding are left out, so the spread isn't the whole error. These are single steps on an ideal face, and not rates of growth.", "celsius": [150, 250, 350, 450], "gas_pressure_Pa": 10, "log10_collisions_with_a_site_per_second": [4.1, 4.1, 4.1, 4.0], "the_whole_molecule": {"vibrations": "calculated", "entropy_of_adsorption_J_per_mol_K_at_250_C_and_1_bar": -285, "desorption": {"log10_prefactor_per_second_at_250_C": 22.8, "arrhenius_activation_energy_eV_at_250_C": {"r²SCAN+rVV10": 1.91, "rev-vdW-DF2": 1.51, "optB88-vdW": 1.85, "HSE06-D3(BJ)": 1.85, "ωB97M-V": 1.99}, "log10_rate_constant_per_second": {"r²SCAN+rVV10": [0.0, 4.4, 7.3, 9.4], "rev-vdW-DF2": [4.7, 8.2, 10.5, 12.2], "optB88-vdW": [0.7, 4.9, 7.8, 9.8], "HSE06-D3(BJ)": [0.7, 5.0, 7.8, 9.9], "ωB97M-V": [-0.9, 3.6, 6.7, 8.9], "spread": [5.6, 4.6, 3.8, 3.3]}}, "log10_share_of_sites_taken_if_it_did_not_react": {"r²SCAN+rVV10": [0.0, -0.5, -3.3, -5.4], "rev-vdW-DF2": [-0.7, -4.1, -6.5, -8.2], "optB88-vdW": [0.0, -0.9, -3.7, -5.8], "HSE06-D3(BJ)": [0.0, -0.9, -3.7, -5.8], "ωB97M-V": [0.0, -0.1, -2.6, -4.9], "spread": [0.7, 4.0, 3.9, 3.3]}}, "reactions": [{"equation": "O–H* + HfCp(OMe)₃ → O–Hf(C₅H₅)(OMe)₂* + MeOH", "vibrations": "calculated", "over_its_transition_state_from_the_bound_molecule": {"log10_prefactor_per_second_at_250_C": 11.7, "arrhenius_activation_energy_eV_at_250_C": {"r²SCAN+rVV10": 0.16, "rev-vdW-DF2": 0.08, "optB88-vdW": 0.1, "HSE06-D3(BJ)": 0.18, "ωB97M-V": 0.23}, "log10_rate_constant_per_second": {"r²SCAN+rVV10": [9.8, 10.1, 10.4, 10.6], "rev-vdW-DF2": [10.8, 10.9, 11.1, 11.2], "optB88-vdW": [10.5, 10.7, 10.9, 11.0], "HSE06-D3(BJ)": [9.5, 9.9, 10.2, 10.4], "ωB97M-V": [9.0, 9.5, 9.8, 10.1], "spread": [1.8, 1.4, 1.3, 1.1]}}, "log10_reverse_rate_constant_per_second": {"r²SCAN+rVV10": [11.4, 11.7, 11.9, 12.0], "rev-vdW-DF2": [11.6, 11.8, 12.0, 12.1], "optB88-vdW": [11.4, 11.7, 11.9, 12.0], "HSE06-D3(BJ)": [10.8, 11.1, 11.4, 11.6], "ωB97M-V": [10.9, 11.2, 11.5, 11.6], "spread": [0.8, 0.7, 0.6, 0.5]}, "desorption_of_its_by_product": "at once", "log10_chance_that_a_colliding_molecule_reacts_before_it_leaves": {"r²SCAN+rVV10": [0.0, 0.0, 0.0, 0.0], "rev-vdW-DF2": [0.0, 0.0, -0.1, -1.1], "optB88-vdW": [0.0, 0.0, 0.0, 0.0], "HSE06-D3(BJ)": [0.0, 0.0, 0.0, -0.1], "ωB97M-V": [0.0, 0.0, 0.0, 0.0], "spread": [0.0, 0.0, 0.1, 1.1]}, "log10_rate_per_site_per_second_if_it_were_the_only_reaction": {"r²SCAN+rVV10": [4.1, 4.1, 4.1, 4.0], "rev-vdW-DF2": [4.1, 4.1, 3.9, 3.0], "optB88-vdW": [4.1, 4.1, 4.1, 4.0], "HSE06-D3(BJ)": [4.1, 4.1, 4.1, 3.9], "ωB97M-V": [4.1, 4.1, 4.1, 4.0], "spread": [0.0, 0.0, 0.2, 1.0]}}, {"equation": "HfCp(OMe)₃ → Hf(C₅H₅)(OMe)₂* + OMe*", "note": "By r²SCAN+rVV10 at 150 °C its product mostly falls back, so its rate rests on the assumed further step, and would be higher if that is quicker.", "vibrations": "calculated and estimated", "over_its_transition_state_from_the_bound_molecule": {"log10_prefactor_per_second_at_250_C": 13.1, "log10_rate_constant_per_second": {"r²SCAN+rVV10": [6.3, 7.6, 8.5, 9.1], "rev-vdW-DF2": [5.1, 6.6, 7.6, 8.4], "optB88-vdW": [5.4, 6.9, 7.9, 8.6], "HSE06-D3(BJ)": [5.6, 7.0, 8.0, 8.7], "ωB97M-V": [8.3, 9.2, 9.9, 10.3], "spread": [3.2, 2.6, 2.3, 1.9]}}, "log10_rate_per_site_per_second_if_it_were_the_only_reaction": {"r²SCAN+rVV10": [-3.1, -3.0, -5.4, -7.2], "rev-vdW-DF2": [-5.0, -7.6, -9.4, -10.7], "optB88-vdW": [-4.0, -4.1, -6.5, -8.2], "HSE06-D3(BJ)": [-3.9, -4.1, -6.4, -8.1], "ωB97M-V": [-1.3, -1.2, -3.5, -5.6], "spread": [3.7, 6.4, 5.9, 5.1]}}, {"equation": "O–H* + HfCp(OMe)₃ → O–Hf(OMe)₃* + CpH", "vibrations": "calculated and estimated", "over_its_transition_state_from_the_bound_molecule": {"log10_prefactor_per_second_at_250_C": 13.1, "log10_rate_constant_per_second": {"r²SCAN+rVV10": [0.8, 3.1, 4.7, 5.9], "rev-vdW-DF2": [0.8, 3.2, 4.8, 5.9], "optB88-vdW": [1.1, 3.4, 5.0, 6.1], "HSE06-D3(BJ)": [1.0, 3.3, 4.9, 6.0], "ωB97M-V": [-1.7, 1.1, 3.0, 4.4], "spread": [2.8, 2.3, 2.0, 1.7]}}, "log10_rate_per_site_per_second_if_it_were_the_only_reaction": {"r²SCAN+rVV10": [0.8, 2.6, 1.5, 0.5], "rev-vdW-DF2": [0.2, -0.9, -1.7, -2.2], "optB88-vdW": [1.1, 2.5, 1.2, 0.3], "HSE06-D3(BJ)": [1.0, 2.4, 1.2, 0.2], "ωB97M-V": [-1.7, 1.0, 0.4, -0.4], "spread": [2.8, 3.5, 3.2, 2.7]}}]}, "run_times": ["placing of the adsorbate's starts, by geometry alone: 6 s on 4 vCPUs (Intel Xeon).", "relaxations with a learned potential, and not DFT, 2 runs (137 atoms): 3 to 62 s each on one shared H100.", "anneals by molecular dynamics, and relaxations with a learned potential, and not DFT, 4 runs (126 to 137 atoms): 18 to 72 s each on one shared H100.", "search for poses with the learned potential PET-MAD-S 1.6.0 and D3 (137 atoms): 1,651 s on 16 vCPUs (AMD EPYC).", "r²SCAN+rVV10 relaxation, with the learned potential PET-MAD choosing the steps, 16 runs (111 to 137 atoms): 35 to 469 s each on 16 vCPUs (AMD EPYC, Intel Xeon).", "r²SCAN+rVV10 single point, with a search for lower electronic states, 22 runs (111 to 137 atoms): 38 to 260 s each on 16 vCPUs (AMD EPYC, Intel Xeon).", "r²SCAN+rVV10 relaxation of a molecule in the DFT code, with the learned potential PET-MAD choosing the steps (26 atoms): 70 s on 16 vCPUs (AMD EPYC).", "r²SCAN+rVV10 single point of a molecule in the DFT code, with a search for lower electronic states (26 atoms): 55 s on 16 vCPUs (AMD EPYC).", "search for the step's paths with the learned potential PET-MAD and D3(BJ), 3 runs (137 atoms): 4,106 to 5,592 s each on 32 vCPUs (AMD EPYC, Intel Xeon).", "first guesses at the step's saddles with the learned potential PET-MAD and D3(BJ), 3 runs (137 atoms): 467 to 544 s each on 16 vCPUs (Intel Xeon).", "searches for saddles and their ends with a learned potential, and not DFT, 9 runs (137 atoms): 43 to 410 s each on one shared H100.", "turning groups about their bonds, with no energies, 3 runs: 2 to 3 s each on 4 vCPUs (AMD EPYC).", "checks of the proposed structures with the learned potential PET-MAD and D3(BJ), 3 runs (137 atoms): 577 to 1,126 s each on 8 vCPUs (AMD EPYC, Intel Xeon).", "r²SCAN+rVV10 search for saddles and their ends in the DFT code, with the learned potential PET-MAD choosing the steps, 3 runs (137 atoms): 2,112 to 5,572 s each on 32 vCPUs (Intel Xeon).", "r²SCAN+rVV10 relaxation of a molecule in the DFT code, with the learned potential PET-MAD choosing the steps, 2 runs (6 to 11 atoms): 20 to 21 s each on 8 vCPUs (AMD EPYC).", "r²SCAN+rVV10 single point of a molecule in the DFT code, with a search for lower electronic states, 2 runs (6 to 11 atoms): 37 to 130 s each on 8 vCPUs (Intel Xeon).", "rev-vdW-DF2 single point of a molecule in the DFT code, with a search for lower electronic states (26 atoms): 46 s on 16 vCPUs (AMD EPYC).", "optB88-vdW single point of a molecule in the DFT code, with a search for lower electronic states (26 atoms): 306 s on 16 vCPUs (Intel Xeon).", "HSE06-D3(BJ) single point of a molecule in the DFT code, with a search for lower electronic states (26 atoms): 15 s on one H100.", "ωB97M-V single point of a molecule in the DFT code, with a search for lower electronic states (26 atoms): 24 s on one H100.", "rev-vdW-DF2 single point of a molecule in the DFT code, with a search for lower electronic states, 2 runs (6 to 11 atoms): 17 to 34 s each on 8 vCPUs (Intel Xeon).", "optB88-vdW single point of a molecule in the DFT code, with a search for lower electronic states, 2 runs (6 to 11 atoms): 22 to 36 s each on 8 vCPUs (Intel Xeon).", "HSE06-D3(BJ) single point of a molecule in the DFT code, with a search for lower electronic states, 2 runs (6 to 11 atoms): 23 to 42 s each on 8 vCPUs (Intel Xeon).", "ωB97M-V single point of a molecule in the DFT code, with a search for lower electronic states, 2 runs (6 to 11 atoms): 60 to 100 s each on 8 vCPUs (Intel Xeon).", "rev-vdW-DF2 single point, with a search for lower electronic states, 3 runs (111 to 137 atoms): 29 to 210 s each on 16 vCPUs (AMD EPYC, Intel Xeon).", "optB88-vdW single point, with a search for lower electronic states, 3 runs (111 to 137 atoms): 49 to 202 s each on 16 vCPUs (AMD EPYC, Intel Xeon).", "HSE06-D3(BJ) single point, with a search for lower electronic states (111 atoms): 15 s on one H200.", "ωB97M-V single point, with a search for lower electronic states (111 atoms): 27 s on one H200.", "rev-vdW-DF2 single points on 4 structures in the DFT code, with a search for lower electronic states, 2 runs (137 atoms): 181 to 237 s each on 16 vCPUs (AMD EPYC, Intel Xeon).", "optB88-vdW single points on 4 structures in the DFT code, with a search for lower electronic states, 2 runs (137 atoms): 186 to 403 s each on 16 vCPUs (AMD EPYC).", "HSE06-D3(BJ) single points on 4 structures in the DFT code, with a search for lower electronic states, 2 runs (137 atoms): 634 to 967 s each on 16 vCPUs (AMD EPYC, Intel Xeon).", "ωB97M-V single points on 4 structures in the DFT code, with a search for lower electronic states, 2 runs (137 atoms): 4,090 to 7,182 s each on 16 vCPUs (Intel Xeon).", "rev-vdW-DF2 single points on 3 structures in the DFT code, with a search for lower electronic states (137 atoms): 183 s on 16 vCPUs (AMD EPYC).", "optB88-vdW single points on 3 structures in the DFT code, with a search for lower electronic states (137 atoms): 485 s on 16 vCPUs (Intel Xeon).", "HSE06-D3(BJ) single points on 3 structures in the DFT code, with a search for lower electronic states (137 atoms): 485 s on 16 vCPUs (AMD EPYC).", "ωB97M-V single points on 3 structures in the DFT code, with a search for lower electronic states (137 atoms): 2,104 s on 16 vCPUs (Intel Xeon).", "r²SCAN+rVV10 search for saddles and their ends in the DFT code, with the learned potential PET-MAD choosing the steps, 4 runs (137 atoms): 1,015 to 2,570 s each on 16 vCPUs (Intel Xeon).", "r²SCAN+rVV10 force constants by finite differences in the DFT code, 26 runs (26 to 137 atoms): 208 to 1,733 s each on 16 vCPUs (AMD EPYC, Intel Xeon).", "HSE06-D3(BJ) single point, with a search for lower electronic states, 2 runs (137 atoms): 175 to 205 s each on 16 vCPUs (AMD EPYC).", "ωB97M-V single point, with a search for lower electronic states, 2 runs (137 atoms): 576 to 1,369 s each on 16 vCPUs (AMD EPYC, Intel Xeon).", "r²SCAN+rVV10 force constants by finite differences in the DFT code (6 atoms): 117 s on 8 vCPUs (AMD EPYC)."]}